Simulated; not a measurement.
{"formula": "K3Fe(CN)6", "space_group": "P2_1/c", "property": "electric field gradients and quadrupole couplings", "method": {"name": "r²SCAN", "program": "dft", "known_error": "In our tests on 74 crystals, none a known magnet or with a U, 83 quadrupole couplings lay typically 10% from the measured ones, but small ones can be far off, and in four salts with nearly degenerate d orbitals Fe's Mössbauer splittings were mostly 1.6 to 3 times too large."}, "notes": ["The gradients are for atoms at rest. Vzz is the tensor's principal value of largest size. A coupling is the size of eQVzz/h, for the isotope's tabulated quadrupole moment Q (Stone, IAEA, INDC(NDS)-0833, 2021). A site's number counts its element's sites in the structure's order.", "The gradients are those of the magnetic state, whose order, uneven filling of the orbitals or slight distortion can give a site a gradient or an asymmetry that the structure's symmetry forbids. Where it makes a site's atoms differ, the largest is given. An NQR line leaves out the hyperfine field of that order, which would split it.", "The remaining notes are on the crystal's structure and ground state.", "r²SCAN can choose the wrong magnetic order, or give one to a crystal that really has none."], "caution": "Some of these results are doubtful; see the notes after them.", "structure": {"cell": {"a": 7.063, "b": 10.373, "c": 8.297, "beta": 106.69}, "sites": [["K", "2a", 0, 0, 0], ["K", "4e", 0.4982, 0.2307, 0.8791], ["Fe", "2c", 0, 0, 0.5], ["C", "4e", 0.1209, 0.1665, 0.5342], ["C", "4e", 0.1875, 0.5511, 0.2065], ["C", "4e", 0.185, 0.5578, 0.8858], ["N", "4e", 0.2006, 0.234, 0.0561], ["N", "4e", 0.2984, 0.5814, 0.3341], ["N", "4e", 0.2956, 0.5921, 0.8141]], "relaxed_in": "r²SCAN", "starting_structure": "a measured one from the Crystallography Open Database"}, "values": {"sites": {"K1": {"Vzz_1e21_V_per_m2": -1.6, "asymmetry": 0.23, "isotope": "39K", "quadrupole_coupling_size_MHz": 2.33, "highest_NQR_line_MHz": 1.18}, "K2": {"Vzz_1e21_V_per_m2": 1.72, "asymmetry": 0.8, "isotope": "39K", "quadrupole_coupling_size_MHz": 2.5, "highest_NQR_line_MHz": 1.38}, "Fe": {"Vzz_1e21_V_per_m2": 11.8, "asymmetry": 0.28}, "C1": {"Vzz_1e21_V_per_m2": -5.98, "asymmetry": 0.02}, "C2": {"Vzz_1e21_V_per_m2": -5.73, "asymmetry": 0.04}, "C3": {"Vzz_1e21_V_per_m2": -5.71, "asymmetry": 0.06}, "N1": {"Vzz_1e21_V_per_m2": -7.43, "asymmetry": 0.18, "Vzz_axis": "towards a neighbouring C", "isotope": "14N", "quadrupole_coupling_size_MHz": 3.67, "highest_NQR_line_MHz": 2.92}, "N2": {"Vzz_1e21_V_per_m2": -7.7, "asymmetry": 0.11, "Vzz_axis": "towards a neighbouring C", "isotope": "14N", "quadrupole_coupling_size_MHz": 3.81, "highest_NQR_line_MHz": 2.96}, "N3": {"Vzz_1e21_V_per_m2": -7.71, "asymmetry": 0.18, "Vzz_axis": "towards a neighbouring C", "isotope": "14N", "quadrupole_coupling_size_MHz": 3.81, "highest_NQR_line_MHz": 3.03}}}, "ground_state": {"method": "r²SCAN", "program": "dft", "energy_above_hull_meV_per_atom": 118, "magnetic_order": "ferromagnetic", "kind_of_order_is_decided_in_this_method": false}, "notes_on_the_results": {"notes": ["By Löwdin's projections, N1's p orbital along the axis of Vzz holds 1.49 electrons, and the two across it 1.20 each on average; N2's p orbital along the axis of Vzz holds 1.49 electrons, and the two across it 1.18 each on average; N3's p orbital along the axis of Vzz holds 1.49 electrons, and the two across it 1.18 each on average. These counts move charge from anions to cations, so they compare only between sites with like neighbours, and to about 0.03 electron. In our tests such counts followed large changes of a gradient, but not always those of about 10%.", "Where the asymmetry is near 1, Vzz's sign and axis say little.", "The remaining notes are on the crystal's structure and ground state.", "The magnetic order is undecided, since the lowest states are too close to rank with confidence.", "Without a U, the gap in r²SCAN of a compound with moments on an open d shell can be several times too narrow."]}, "run_times": {"this_property": ["r²SCAN single point with electric field gradients (32 atoms, 72 k-points, spin-polarised): 4.6 min on 16 vCPUs (AMD EPYC).", "r²SCAN single point (32 atoms, 72 k-points, spin-polarised): 5.3 min on 16 vCPUs (AMD EPYC).", "Together these used 2.6 vCPU-hours."]}}